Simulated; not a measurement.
{"material": "amorphous SiO₂/largely crystalline HfO₂ with an oxide layer of Ti", "family": "dipole layers between amorphous silica and largely crystalline hafnia", "design": {"dopant": "Ti", "codopant": null, "share": 50}, "added_cations_1e14_per_cm2": {"Ti": 7.26}, "method": "Learned potentials made this structure. NEP89 quenched the two films, and PET-MAD relaxed them, and then, with every mass set to 25 u, melted the middle of the stack at 5000 K, held it at 3200 K for 4.5 ps, cooled it to 1400 K in 9 ps and then to 100 K, and relaxed it. r²SCAN at 500 eV (PAW, Γ point, dipole correction) then relaxed it for up to 12 steps, towards 0.12 eV/Å. Atoms tagged 0 stayed where the potentials put them, and those tagged 2 moved as one body. The undoped stacks' and crystalline oxides' values were calculated beforehand in the DFT code, with the same PAW files. A threshold shift is the vacuum step of a blank, which is the same stack with a layer of HfO₂, less this stack's.", "check_against_measurements": "This method missed its check: for six elements, differences between mean shifts were 0.32 V off, where 0.25 was allowed and predicting no change gives 0.44. That supports a large change's direction, and not its size. The other quantities are unchecked. Measured with Ti alone, in other stacks: about +0.25 V for 1 nm of its oxide (Maeng et al., Applied Physics Letters 96, 082905, 2010).", "limits": "There is no silicon channel, gate metal or fixed charge, and the layer was put at the interface by hand. The potentials have no explicit long-range electrostatics. PET-MAD's energies favour large dipoles more than r²SCAN's do, so it probably exaggerates differences between layers. The slab's free faces can set its gap. The melt's height is fixed by an assumed volume for each oxide, which the added thickness mostly repeats.", "note": "This is one small glass. Its step scatters from glass to glass by 0.6 to 1.2 V, depending on the layer, so only the mean of many is a prediction. A state's shares are as the DFT code divides it among the atoms, and another division would give other shares.", "zero_of_the_shifts": "The blank only adds HfO₂ to HfO₂, which should shift nothing, yet its vacuum step lies 0.26 ± 0.05 V from that of the stack with no layer, for an unknown cause. So the zero of these shifts is unsure by about that much, and those from the blank were mostly more negative than the measured ones. This layer's mean shift is negative from the blank and positive from the stack with no layer, so the calculation doesn't show which way it moves a threshold.", "threshold_shift_of_all_cells_V": {"mean": -0.029, "standard_error": 0.062, "cells": 127, "mean_from_the_stack_with_no_layer": 0.234}, "r2SCAN": {"vacuum_step_hafnia_less_silica_eV": -0.857, "slab_gap_eV": 2.949, "highest_filled_state_shares": {"O": 0.95, "Si": 0.0, "Hf": 0.05, "Ti": 0.0}, "lowest_empty_state_shares": {"O": 0.2, "Si": 0.0, "Hf": 0.01, "Ti": 0.79}, "threshold_shift_V": -0.736, "largest_force_left_eV_per_angstrom": 0.092, "dopants": {"Ti": {"effective_coordination_number": 4.03, "oxygen_bond_angstrom": 1.846, "share_of_its_oxygens_on_Si": 0.22, "share_of_its_oxygens_on_Hf": 0.59}}, "Si_O_Si_bridges": 45, "oxygens_on_one_Si": 6, "O_O_bonds": 0}, "structure_from_the_learned_potentials": {"cell_angstrom": [10.5, 10.5, 29.0], "elements": "O O O Si O O Si O O Si Si Si O O Si Si O Si O Si O Si Si Si O O Si O Si O O O Si Si O O Si O O Si O O Si O O O O O O O O O O Si O Si Si O O Si O O O O O O O O Si O O O O O O O Hf Hf Hf Hf Hf Hf O Hf O Hf O O O O Hf O Hf O O O Hf O O Hf O O O O O O Hf Hf O O O O Hf Hf O O O O O O O O O O Hf O O O O O Hf Hf Hf Hf O Hf O Hf O O O O O Hf O Ti Ti O Ti Ti Ti O O Ti Ti O O O O O O O Ti O O O O O", "tags": "100100001000001110111101111100100010100001000010111100110001100001110101211222212111111212221122221122111111212121212111212221212211222212121221111111111111111111111111", "positions_angstrom": [[10.096, 2.088, 12.538], [1.394, 6.51, 7.482], [8.62, 4.161, 5.225], [0.861, 5.863, 12.039], [8.257, 10.079, 8.764], [5.277, 7.773, 5.696], [3.845, 8.242, 6.264], [9.301, 0.424, 6.663], [4.982, 8.374, 10.186], [4.896, 7.31, 8.975], [1.675, 0.043, 8.85], [8.517, 4.153, 8.352], [9.757, 8.275, 7.396], [2.667, 0.768, 7.813], [9.003, 9.116, 9.999], [6.859, 2.426, 11.247], [5.492, 2.26, 12.08], [6.628, 7.547, 6.55], [4.324, 5.922, 9.614], [2.513, 0.099, 11.951], [4.0, 2.162, 9.928], [7.522, 7.806, 12.202], [4.367, 3.67, 6.267], [4.642, 8.292, 11.777], [9.717, 10.067, 11.197], [0.586, 7.454, 12.153], [8.433, 5.008, 11.331], [1.28, 10.2, 12.906], [2.022, 5.938, 6.099], [6.277, 7.185, 8.117], [7.767, 8.411, 10.724], [3.202, 4.806, 6.133], [3.911, 0.792, 6.802], [8.727, 9.536, 7.314], [6.502, 2.584, 9.656], [3.847, 7.892, 7.868], [9.173, 0.805, 12.173], [3.892, 2.138, 5.844], [4.679, 3.568, 7.857], [0.535, 7.675, 8.202], [0.061, 2.708, 6.393], [7.708, 3.658, 11.819], [7.195, 4.681, 5.895], [7.486, 8.92, 6.482], [1.434, 8.998, 8.446], [0.747, 5.16, 5.382], [8.632, 8.377, 13.241], [3.81, 9.864, 6.022], [10.09, 7.872, 9.653], [7.752, 1.109, 11.487], [6.03, 8.296, 12.62], [2.949, 1.646, 12.265], [7.202, 4.192, 7.433], [10.064, 4.243, 6.044], [9.978, 5.079, 11.775], [3.499, 5.645, 10.998], [5.148, 2.332, 8.785], [7.341, 6.294, 5.834], [0.371, 0.977, 8.649], [4.016, 2.584, 11.499], [2.133, 0.034, 10.381], [2.702, 7.331, 5.51], [9.688, 4.899, 7.495], [8.979, 2.593, 8.469], [5.714, 4.137, 5.417], [1.886, 5.696, 10.776], [3.811, 4.184, 11.593], [8.34, 4.978, 9.716], [9.943, 1.676, 7.517], [3.909, 6.85, 12.021], [5.21, 1.019, 7.798], [3.74, 9.552, 12.208], [9.992, 0.815, 23.775], [1.914, 0.883, 17.766], [10.011, 1.973, 18.613], [1.243, 3.208, 21.76], [2.995, 4.626, 22.241], [1.243, 1.963, 23.347], [8.249, 7.208, 23.35], [10.111, 5.63, 18.582], [6.495, 4.627, 22.24], [8.407, 3.024, 19.508], [6.413, 9.704, 20.092], [8.168, 8.49, 19.718], [0.983, 3.156, 15.12], [1.363, 7.647, 16.408], [6.516, 7.179, 19.995], [8.254, 8.457, 21.768], [7.764, 7.437, 17.955], [1.244, 5.736, 21.96], [9.996, 9.872, 22.253], [1.246, 8.457, 21.767], [1.032, 2.551, 17.178], [1.022, 4.343, 18.076], [9.999, 8.504, 23.73], [2.994, 8.506, 23.723], [8.244, 1.961, 23.345], [2.992, 3.258, 23.716], [10.252, 1.21, 16.081], [6.413, 5.85, 18.449], [9.993, 3.257, 23.721], [4.744, 0.487, 21.957], [10.056, 9.72, 20.072], [4.89, 9.699, 18.024], [7.012, 8.119, 15.258], [1.562, 5.297, 13.388], [4.822, 8.426, 19.632], [3.043, 5.214, 18.111], [4.746, 5.74, 21.952], [7.131, 5.619, 16.285], [6.492, 3.257, 23.711], [3.304, 4.333, 19.905], [2.992, 9.874, 22.25], [6.434, 0.612, 18.178], [2.999, 6.063, 23.769], [6.52, 4.452, 20.014], [8.246, 0.484, 21.961], [9.787, 4.409, 20.158], [2.872, 3.502, 16.843], [0.632, 8.184, 14.682], [2.994, 0.817, 23.772], [9.1, 9.196, 16.205], [1.242, 0.485, 21.962], [4.742, 3.214, 21.757], [6.494, 9.875, 22.249], [6.627, 1.873, 19.841], [6.496, 6.064, 23.768], [4.498, 6.773, 18.454], [8.25, 3.208, 21.759], [8.247, 5.737, 21.957], [9.96, 0.042, 17.731], [4.988, 3.133, 19.58], [4.743, 1.963, 23.341], [4.747, 7.21, 23.347], [9.995, 6.062, 23.773], [9.996, 4.623, 22.245], [8.187, 10.107, 18.44], [1.246, 7.209, 23.352], [5.062, 4.36, 17.868], [6.497, 8.506, 23.721], [2.952, 9.195, 20.032], [4.745, 8.462, 21.765], [6.492, 0.817, 23.77], [1.091, 8.378, 19.72], [6.843, 0.265, 16.132], [10.008, 2.158, 14.439], [2.298, 4.523, 14.87], [10.01, 6.535, 16.65], [0.058, 8.809, 13.163], [7.815, 9.752, 15.082], [8.207, 7.173, 16.224], [9.835, 7.194, 19.797], [2.493, 5.973, 16.09], [4.432, 2.722, 16.037], [7.566, 3.706, 16.319], [6.134, 3.067, 15.531], [3.813, 3.738, 14.528], [1.649, 6.752, 18.554], [2.834, 9.015, 16.371], [3.863, 1.062, 15.616], [8.796, 3.322, 15.004], [7.602, 6.202, 12.031], [3.433, 0.025, 17.058], [4.683, 1.798, 17.987], [9.003, 0.341, 13.773], [8.337, 4.628, 18.138], [7.588, 2.355, 17.613], [0.667, 8.986, 17.831]]}, "structure_after_r2SCAN": {"cell_angstrom": [10.5, 10.5, 29.0], "elements": "O O O Si O O Si O O Si Si Si O O Si Si O Si O Si O Si Si Si O O Si O Si O O O Si Si O O Si O O Si O O Si O O O O O O O O O O Si O Si Si O O Si O O O O O O O O Si O O O O O O O Hf Hf Hf Hf Hf Hf O Hf O Hf O O O O Hf O Hf O O O Hf O O Hf O O O O O O Hf Hf O O O O Hf Hf O O O O O O O O O O Hf O O O O O Hf Hf Hf Hf O Hf O Hf O O O O O Hf O Ti Ti O Ti Ti Ti O O Ti Ti O O O O O O O Ti O O O O O", "tags": "100100001000001110111101111100100010100001000010111100110001100001110101211222212111111212221122221122111111212121212111212221212211222212121221111111111111111111111111", "positions_angstrom": [[10.085, 1.884, 12.482], [1.394, 6.51, 7.482], [8.62, 4.161, 5.225], [0.902, 5.69, 11.992], [8.257, 10.079, 8.764], [5.277, 7.773, 5.696], [3.845, 8.242, 6.264], [9.301, 0.424, 6.663], [4.962, 8.374, 10.18], [4.896, 7.31, 8.975], [1.675, 0.043, 8.85], [8.517, 4.153, 8.352], [9.757, 8.275, 7.396], [2.667, 0.768, 7.813], [8.987, 9.017, 9.954], [6.868, 2.313, 11.219], [5.511, 2.117, 12.058], [6.628, 7.547, 6.55], [4.355, 5.906, 9.601], [2.511, 0.047, 11.952], [3.998, 2.154, 9.922], [7.516, 7.679, 12.128], [4.367, 3.67, 6.267], [4.636, 8.254, 11.771], [9.712, 9.921, 11.155], [0.686, 7.297, 12.068], [8.424, 4.898, 11.329], [1.28, 10.087, 12.891], [2.022, 5.938, 6.099], [6.277, 7.185, 8.117], [7.754, 8.264, 10.637], [3.202, 4.806, 6.133], [3.911, 0.792, 6.802], [8.727, 9.536, 7.314], [6.508, 2.558, 9.643], [3.847, 7.892, 7.868], [9.131, 0.633, 12.119], [3.892, 2.138, 5.844], [4.679, 3.568, 7.857], [0.535, 7.675, 8.202], [0.061, 2.708, 6.393], [7.74, 3.526, 11.803], [7.195, 4.681, 5.895], [7.486, 8.92, 6.482], [1.434, 8.998, 8.446], [0.747, 5.16, 5.382], [8.683, 8.209, 13.119], [3.81, 9.864, 6.022], [10.099, 7.79, 9.628], [7.738, 0.974, 11.403], [6.055, 8.244, 12.569], [2.944, 1.598, 12.252], [7.202, 4.192, 7.433], [10.064, 4.243, 6.044], [9.975, 4.98, 11.749], [3.549, 5.574, 10.983], [5.148, 2.332, 8.785], [7.341, 6.294, 5.834], [0.371, 0.977, 8.649], [4.042, 2.527, 11.508], [2.129, 0.0, 10.382], [2.702, 7.331, 5.51], [9.688, 4.899, 7.495], [8.979, 2.593, 8.469], [5.714, 4.137, 5.417], [1.938, 5.51, 10.74], [3.943, 4.143, 11.611], [8.319, 4.949, 9.72], [9.943, 1.676, 7.517], [3.896, 6.812, 11.995], [5.21, 1.019, 7.798], [3.753, 9.518, 12.218], [9.972, 0.361, 23.626], [1.888, 0.439, 17.638], [9.995, 1.575, 18.477], [1.223, 2.754, 21.61], [2.975, 4.171, 22.091], [1.222, 1.509, 23.198], [8.228, 6.753, 23.201], [10.088, 5.214, 18.445], [6.474, 4.172, 22.09], [8.382, 2.605, 19.369], [6.393, 9.272, 19.942], [8.158, 8.074, 19.564], [0.97, 2.847, 15.051], [1.354, 7.257, 16.274], [6.508, 6.755, 19.848], [8.234, 8.003, 21.618], [7.735, 7.05, 17.805], [1.224, 5.282, 21.811], [9.975, 9.417, 22.104], [1.226, 8.003, 21.618], [1.038, 2.146, 17.083], [1.014, 3.94, 17.958], [9.978, 8.05, 23.58], [2.974, 8.052, 23.574], [8.224, 1.506, 23.196], [2.972, 2.804, 23.566], [10.262, 0.852, 15.955], [6.396, 5.434, 18.315], [9.973, 2.802, 23.571], [4.723, 0.033, 21.807], [10.042, 9.293, 19.929], [4.866, 9.284, 17.894], [7.06, 7.705, 15.049], [1.574, 5.069, 13.327], [4.801, 8.0, 19.492], [3.031, 4.803, 17.989], [4.726, 5.286, 21.803], [7.086, 5.228, 16.158], [6.471, 2.803, 23.562], [3.291, 3.898, 19.766], [2.972, 9.42, 22.1], [6.415, 0.174, 18.057], [2.979, 5.609, 23.619], [6.506, 4.019, 19.868], [8.226, 0.03, 21.812], [9.761, 3.983, 20.005], [2.875, 3.094, 16.735], [0.631, 7.933, 14.591], [2.973, 0.363, 23.622], [9.081, 8.852, 16.061], [1.222, 0.031, 21.813], [4.721, 2.759, 21.607], [6.473, 9.42, 22.099], [6.597, 1.442, 19.71], [6.475, 5.609, 23.618], [4.469, 6.343, 18.343], [8.23, 2.754, 21.61], [8.226, 5.282, 21.807], [9.951, -0.355, 17.59], [4.976, 2.702, 19.439], [4.722, 1.509, 23.192], [4.727, 6.756, 23.197], [9.974, 5.607, 23.623], [9.975, 4.169, 22.095], [8.181, 9.711, 18.311], [1.226, 6.754, 23.202], [5.065, 3.933, 17.719], [6.476, 8.051, 23.571], [2.938, 8.764, 19.892], [4.725, 8.008, 21.615], [6.471, 0.363, 23.62], [1.073, 7.961, 19.57], [6.783, -0.166, 16.018], [10.007, 1.87, 14.371], [2.298, 4.179, 14.77], [9.988, 6.148, 16.499], [0.113, 8.628, 13.083], [7.8, 9.386, 14.944], [8.19, 6.761, 16.084], [9.814, 6.777, 19.647], [2.505, 5.587, 15.996], [4.42, 2.312, 15.912], [7.508, 3.318, 16.209], [6.114, 2.638, 15.37], [3.794, 3.366, 14.414], [1.626, 6.336, 18.423], [2.84, 8.593, 16.25], [3.814, 0.67, 15.474], [8.794, 3.029, 14.94], [7.551, 6.07, 12.017], [3.419, -0.383, 16.921], [4.66, 1.376, 17.844], [8.925, 0.147, 13.695], [8.314, 4.225, 17.996], [7.548, 1.954, 17.489], [0.637, 8.569, 17.68]]}, "run_times": ["melt and quench of 2 cells with the learned potential PET-MAD, 64 runs (168 atoms): 2,288 to 5,323 s each on 4 vCPUs (AMD EPYC, Intel Xeon).", "r²SCAN relaxation, 128 runs (168 atoms): 71 to 881 s each on 16 vCPUs (AMD EPYC, Intel Xeon).", "HSE06 single point, 4 runs (168 atoms): 429 to 846 s each on 16 vCPUs (AMD EPYC, Intel Xeon)."]}